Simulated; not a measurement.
{"formula": "V6Mo5Pd", "space_group": "Immm", "property": "electric field gradients and quadrupole couplings", "method": {"name": "r²SCAN", "program": "our DFT code", "known_error": "In our tests on 74 crystals, 83 quadrupole couplings of various elements lay typically 10% from the measured ones, and within 25% four times in five, though small ones can be far off."}, "notes": ["The gradients are for atoms at rest. Vzz is the tensor's principal value of largest size. A coupling is the size of eQVzz/h, for the isotope's tabulated quadrupole moment Q (Stone, IAEA, INDC(NDS)-0833, 2021). A site's number counts its element's sites in the structure's order.", "The gradient at Pd is what is left of large parts that cancel. In our repeats of gradients over 0.3 × 10²¹ V/m² that passed our other checks, our DFT code's and VASP's sizes differed by over a quarter at 3 of 36 sites of Pd and 12 of 55 of Pt."], "caution": "Some of these results are doubtful; see the notes after them.", "structure": {"cell": {"a": 4.32, "b": 6.099, "c": 12.964}, "sites": [["V", "4g", 0, 0.2387, 0], ["V", "8l", 0, 0.2549, 0.3301], ["Mo", "2b", 0, 0.5, 0.5], ["Mo", "4i", 0, 0, 0.1677], ["Mo", "4j", 0.5, 0, 0.3377], ["Pd", "2c", 0.5, 0.5, 0]], "relaxed_in": "r²SCAN", "starting_structure": "a calculated one from the Alexandria database"}, "values": {"sites": {"V1": {"Vzz_1e21_V_per_m2": 1.19, "asymmetry": 0.62, "Vzz_axis": "along a", "isotope": "51V", "quadrupole_coupling_size_MHz": 1.49, "highest_NQR_line_MHz": 0.306}, "V2": {"Vzz_1e21_V_per_m2": 1.18, "asymmetry": 0.67, "Vzz_axis": "along its bonds to Mo and Pd", "isotope": "51V", "quadrupole_coupling_size_MHz": 1.48, "highest_NQR_line_MHz": 0.303}, "Mo1": {"Vzz_1e21_V_per_m2": 11.6, "asymmetry": 0.11, "isotope": "95Mo", "quadrupole_coupling_size_MHz": 6.18, "highest_NQR_line_MHz": 1.85}, "Mo2": {"Vzz_1e21_V_per_m2": null}, "Mo3": {"Vzz_1e21_V_per_m2": -5.92, "asymmetry": 0.15, "isotope": "95Mo", "quadrupole_coupling_size_MHz": 3.15, "highest_NQR_line_MHz": 0.941}, "Pd": {"Vzz_1e21_V_per_m2": 1.67, "asymmetry": 0.32, "isotope": "105Pd", "quadrupole_coupling_size_MHz": 26.6, "highest_NQR_line_MHz": 7.83}}}, "ground_state": {"method": "r²SCAN", "program": "our DFT code", "energy_above_hull_meV_per_atom": 2, "magnetic_order": "none"}, "notes_on_the_results": {"notes": ["In 10²¹ V/m², Vzz comes out as +0.46 (asymmetry 0.47) at Mo2. That isn't given as a value, since it changes much with the k-points.", "By Löwdin's projections, V1's d orbitals hold 3.88 electrons, and dxy + dx²−y² − (dxz + dyz)/2 − dz² is +0.12, with z along the axis of Vzz; V2's d orbitals hold 3.88 electrons, and dxy + dx²−y² − (dxz + dyz)/2 − dz² is +0.11, with z along the axis of Vzz. These counts move charge from anions to cations, so they compare only between sites with like neighbours, and to about 0.03 electron. A positive imbalance makes Vzz more positive, but uneven p orbitals, which aren't counted, often outweigh it.", "At Mo1, Mo3 and Pd, a coarser mesh of k-points may change the gradient by up to a quarter, or by 0.04 × 10²¹ V/m² where it is small."]}, "run_times": {"this_property": ["Our DFT code, r²SCAN single point with electric field gradients, 2 runs (12 atoms): 11 s (540 k-points) and 21 s (1,125 k-points) on 16 vCPUs (AMD EPYC).", "Our DFT code, r²SCAN single point (12 atoms, 540 k-points): 16 s on 16 vCPUs (AMD EPYC).", "Together these used 13 vCPU-minutes."]}}